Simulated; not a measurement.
{"material": "Cu₃Au(111) on LaInO₃(010) (orthorhombic perovskite structure)", "family": "metal films on oxides and halides", "design": {"metal": "Cu3Au(111)", "substrate": "LaInO3(010)"}, "interface": "Cu₃Au(111) on LaInO₃(010) (orthorhombic perovskite structure)", "metal_structure": "L1₂", "model": "A clean film on a clean face, at 0 K. It is strained to a common cell with at least six of its atoms to a layer, and never to a smaller one or a multiple of that, even where the two lattices match, so it usually meets the face at many different sites. The work of adhesion is the work to part them, or twice the metal's surface energy if that is less. The contact angle follows from it by the Young–Dupré equation.", "method": "r²SCAN+rVV10 with PAW at 450 eV, in the DFT code. The learned potential PET-MAD searched for the face's reconstruction and the film's placing, and DFT relaxed the lowest that it found, with the ceramic's lower half held and the film's outer layers rigid. There is no dipole correction. The ceramic's surface energy is that of the lowest reconstruction that PET-MAD found in short searches of the face's smallest cell and of larger ones, by r²SCAN+rVV10, with its own PAW datasets and a smooth cutoff centred on 540 eV. It was relaxed on the slab's top, and the underside's share was taken off, so that the value is for a slab with it on both faces. A longer search might lower it. Each material's crystal, the ceramic's surface energy, the metal's and an insulator's band edges were calculated once beforehand, and aren't among this design's timed runs. The crystals and edges are from the DFT code, and a surface energy whose method isn't given above is from the DFT code.", "check_against_measurements": {"summary": "The work of adhesion was compared with published wetting, mostly read at second hand (Harding 1970, Ogino 1973, Li 1992, Gladkikh 2015, and others). Nearly all is of liquid drops, whose works were divided by 0.78, the median ratio of the liquids' measured tensions to the calculated surface energies. On 46 pairs, changes were 0.73 J/m² off, against 0.84 for predicting none, but changes of substrate alone were no better than predicting none, and Fe, Co and Ni on silica came out about 1 J/m² too low. So the least change is supported only for a change of metal. A single contact angle, fitted to all pairs, does better, at 0.60. Pairs that reacted in the laboratory were left out, though some are allowed here, such as Ti on MgO. The angle was not scored, and the height and the barrier are unchecked. Three pairs that were found later, on Y₂O₃ and BaTiO₃, were missed by 0.4 to 0.6 J/m², and leave those figures nearly as they are. Only 16 of the listed crystals were compared, so the rest are unchecked, as are films of Sb, Bi and compounds.", "properties": {"work of adhesion": {"bar": "missed, with an error in a change of 0.73 J/m² where at most 0.45 was allowed, and 73% of signs right where 80% were needed", "least_change_taken_as_resolved": "0.8 J/m²"}}, "failed": {"a work of adhesion's change between two substrates": "an error in a change of 0.68 J/m², against a bar of 0.45 and 0.60 for predicting no change"}}, "warnings": ["This face is polar, so half of its outermost plane was moved to the slab's other side. A real one may be compensated otherwise.", "The film is perfectly ordered, and none of its elements is let gather at a face. Its contact angle is only formal."], "caution": "Some of these results are doubtful; see the notes after them.", "work_of_adhesion_J_per_m2": null, "work_to_part_J_per_m2": null, "work_to_part_before_sides_relax_J_per_m2": null, "work_to_part_by_PET_MAD_J_per_m2": null, "given_back_as_sides_relax_J_per_m2": null, "contact_angle_degrees": null, "metal_surface_energy_J_per_m2": 1.63, "ceramic_surface_energy_mean_of_both_faces_J_per_m2": 1.62, "first_layer_above_highest_ceramic_atom_angstrom": 1.74, "first_layer_to_nearest_ceramic_atom": {"Au–In": {"least_angstrom": 2.59, "mean_angstrom": 3.2, "film_atoms": 4, "film_atoms_near_the_least": 2, "near_means_within_angstrom": 0.35}, "Au–O": {"least_angstrom": 2.74, "mean_angstrom": 2.98, "film_atoms": 4, "film_atoms_near_the_least": 2, "near_means_within_angstrom": 0.35}, "Au–La": {"least_angstrom": 3.79, "mean_angstrom": 4.19, "film_atoms": 4, "film_atoms_near_the_least": 2, "near_means_within_angstrom": 0.35}, "Cu–In": {"least_angstrom": 2.42, "mean_angstrom": 3.03, "film_atoms": 12, "film_atoms_near_the_least": 4, "near_means_within_angstrom": 0.35}, "Cu–O": {"least_angstrom": 1.92, "mean_angstrom": 2.77, "film_atoms": 12, "film_atoms_near_the_least": 5, "near_means_within_angstrom": 0.35}, "Cu–La": {"least_angstrom": 3.34, "mean_angstrom": 4.09, "film_atoms": 12, "film_atoms_near_the_least": 2, "near_means_within_angstrom": 0.35}}, "in_the_top_angstrom_of_a_cell_of_the_bare_face": "1 In and 2 O, for the reconstruction under the film", "area_angstrom2": 101.8, "film_principal_strains": [0.088, -0.022], "angle_as_laid_between_film_shortest_in_plane_bond_and_face_shortest_repeat_degrees": 0.0, "k_mesh": [5, 2, 1], "electron_barrier_with_HSE06_edges_eV": 2.19, "ceramic_HSE06_gap_on_its_mesh_eV": 4.39, "barrier_range_over_the_middle_atoms_eV": 0.48, "barrier_definition": "The bulk's HSE06 conduction edge, lined up on the electrostatic potential at the slab's middle atoms, less the slab's r²SCAN+rVV10 Fermi level. The range is the span of those atoms' line-ups. That span is between single sites of a thin, relaxed slab, and isn't the mean's error. In 173 test designs the innermost atoms alone moved the mean by at most about 0.25 eV.", "bulk_HSE06_and_r2SCAN_edges_seconds_on_16_CPUs": 162, "crystals": ["LaInO₃ is indexed in Pnma, with a = 5.934 Å, b = 8.219 Å, c = 5.718 Å, as DFT relaxed it. It started from the Crystallography Open Database's entry 2013696, which PET-MAD relaxed first.", "Cu₃Au is indexed in Pm-3m, with a = 3.716 Å, as DFT relaxed it. It started from the Crystallography Open Database's entry 9013496, which PET-MAD relaxed first."], "structure_relaxed_by_PET_MAD": {"cell_angstrom": [[5.718, 0.0, 0.0], [0.0, 17.803, 0.0], [0.0, 0.0, 27.609]], "elements": ["In", "In", "In", "O", "O", "O", "O", "O", "O", "La", "La", "La", "La", "La", "La", "O", "O", "O", "O", "O", "O", "O", "O", "O", "O", "O", "O", "In", "In", "In", "In", "In", "In", "O", "O", "O", "O", "O", "O", "La", "La", "La", "La", "La", "La", "O", "O", "O", "O", "O", "O", "O", "O", "O", "O", "O", "O", "In", "In", "In", "Cu", "Cu", "Cu", "Cu", "Cu", "Cu", "Cu", "Cu", "Cu", "Cu", "Cu", "Cu", "Au", "Au", "Au", "Au", "Cu", "Cu", "Cu", "Cu", "Cu", "Cu", "Cu", "Cu", "Cu", "Cu", "Cu", "Cu", "Au", "Au", "Au", "Au", "Cu", "Cu", "Cu", "Cu", "Cu", "Cu", "Cu", "Cu", "Cu", "Cu", "Cu", "Cu", "Au", "Au", "Au", "Au", "Cu", "Cu", "Cu", "Cu", "Cu", "Cu", "Cu", "Cu", "Cu", "Cu", "Cu", "Cu", "Au", "Au", "Au", "Au"], "positions_angstrom": [[3.535, 3.73, 5.789], [3.535, 9.665, 5.789], [3.535, 15.599, 5.789], [3.12, 2.696, 7.614], [3.12, 8.63, 7.614], [3.12, 14.564, 7.614], [2.039, 4.928, 6.156], [2.039, 10.862, 6.156], [2.039, 16.796, 6.156], [2.913, 0.349, 7.884], [2.913, 6.284, 7.884], [2.913, 12.218, 7.884], [0.484, 3.444, 7.538], [0.484, 9.379, 7.538], [0.484, 15.313, 7.538], [5.253, 2.926, 5.5], [5.253, 8.86, 5.5], [5.253, 14.795, 5.5], [5.035, 5.474, 7.747], [5.035, 11.408, 7.747], [5.035, 17.343, 7.747], [1.74, 4.758, 9.297], [1.74, 10.692, 9.297], [1.74, 16.626, 9.297], [1.119, 1.79, 9.297], [1.119, 7.725, 9.297], [1.119, 13.659, 9.297], [2.866, 2.969, 9.831], [2.842, 8.898, 9.885], [2.824, 14.834, 9.875], [0.022, -0.037, 9.769], [0.029, 5.944, 9.764], [0.008, 11.859, 9.796], [3.973, 1.127, 10.214], [3.972, 7.094, 10.265], [3.949, 13.016, 10.28], [4.572, 4.188, 10.332], [4.546, 10.137, 10.487], [4.552, 16.028, 10.43], [3.1, 5.489, 11.93], [2.982, 11.476, 11.93], [3.075, 17.373, 11.945], [5.697, 2.626, 11.733], [5.64, 8.58, 11.953], [5.596, 14.526, 11.945], [2.168, 3.307, 11.82], [2.131, 9.284, 11.867], [2.066, 15.184, 11.843], [0.792, 0.237, 11.83], [0.792, 6.224, 11.822], [0.684, 12.149, 11.912], [4.671, 4.107, 13.32], [5.071, 9.9, 13.845], [4.604, 16.06, 13.504], [4.329, 1.231, 13.349], [4.259, 7.003, 13.524], [4.026, 12.873, 13.605], [5.919, 17.696, 13.801], [5.944, 5.742, 13.758], [5.859, 11.814, 13.922], [3.862, 2.756, 14.505], [1.651, 16.074, 15.688], [4.164, 11.333, 15.984], [1.343, 6.873, 15.807], [2.851, 4.623, 15.824], [0.133, 17.876, 16.234], [3.249, 13.568, 15.303], [-0.064, 9.123, 15.578], [1.64, 2.483, 15.819], [4.384, 15.857, 15.474], [1.724, 11.584, 15.95], [4.004, 6.961, 15.448], [-0.059, 4.421, 15.991], [3.091, 18.238, 15.693], [0.398, 13.819, 15.748], [2.689, 9.187, 15.715], [1.532, 4.142, 17.938], [4.248, 17.492, 17.954], [1.486, 13.07, 17.959], [4.389, 8.567, 17.734], [-0.013, 6.317, 17.868], [2.965, 1.917, 17.864], [0.082, 15.398, 17.767], [2.898, 10.681, 17.964], [4.25, 4.137, 17.968], [1.708, 17.512, 17.968], [4.441, 13.048, 17.803], [1.353, 8.51, 17.78], [2.95, 6.404, 17.813], [0.032, 1.971, 17.857], [3.016, 15.179, 17.686], [0.085, 10.792, 17.865], [4.361, 5.717, 19.964], [1.502, 19.069, 19.964], [4.361, 14.619, 19.964], [1.502, 10.168, 19.964], [0.072, 3.492, 19.964], [2.931, 16.844, 19.964], [0.072, 12.393, 19.964], [2.931, 7.942, 19.964], [1.502, 5.717, 19.964], [4.361, 19.069, 19.964], [1.502, 14.619, 19.964], [4.361, 10.168, 19.964], [2.931, 3.492, 19.964], [0.072, 16.844, 19.964], [2.931, 12.393, 19.964], [0.072, 7.942, 19.964], [4.361, 2.75, 22.109], [1.502, 16.102, 22.109], [4.361, 11.651, 22.109], [1.502, 7.201, 22.109], [2.931, 4.975, 22.109], [0.072, 18.328, 22.109], [2.931, 13.877, 22.109], [0.072, 9.426, 22.109], [1.502, 2.75, 22.109], [4.361, 16.102, 22.109], [1.502, 11.651, 22.109], [4.361, 7.201, 22.109], [0.072, 4.975, 22.109], [2.931, 18.328, 22.109], [0.072, 13.877, 22.109], [2.931, 9.426, 22.109]]}, "structure_relaxed_by_DFT": {"cell_angstrom": [[5.718, 0.0, 0.0], [0.0, 17.803, 0.0], [0.0, 0.0, 27.609]], "elements": ["In", "In", "In", "O", "O", "O", "O", "O", "O", "La", "La", "La", "La", "La", "La", "O", "O", "O", "O", "O", "O", "O", "O", "O", "O", "O", "O", "In", "In", "In", "In", "In", "In", "O", "O", "O", "O", "O", "O", "La", "La", "La", "La", "La", "La", "O", "O", "O", "O", "O", "O", "O", "O", "O", "O", "O", "O", "In", "In", "In", "Cu", "Cu", "Cu", "Cu", "Cu", "Cu", "Cu", "Cu", "Cu", "Cu", "Cu", "Cu", "Au", "Au", "Au", "Au", "Cu", "Cu", "Cu", "Cu", "Cu", "Cu", "Cu", "Cu", "Cu", "Cu", "Cu", "Cu", "Au", "Au", "Au", "Au", "Cu", "Cu", "Cu", "Cu", "Cu", "Cu", "Cu", "Cu", "Cu", "Cu", "Cu", "Cu", "Au", "Au", "Au", "Au", "Cu", "Cu", "Cu", "Cu", "Cu", "Cu", "Cu", "Cu", "Cu", "Cu", "Cu", "Cu", "Au", "Au", "Au", "Au"], "positions_angstrom": [[3.535, 3.73, 5.789], [3.535, 9.665, 5.789], [3.535, 15.599, 5.789], [3.12, 2.696, 7.614], [3.12, 8.63, 7.614], [3.12, 14.564, 7.614], [2.039, 4.928, 6.156], [2.039, 10.862, 6.156], [2.039, 16.796, 6.156], [2.913, 0.349, 7.884], [2.913, 6.284, 7.884], [2.913, 12.218, 7.884], [0.484, 3.444, 7.538], [0.484, 9.379, 7.538], [0.484, 15.313, 7.538], [5.253, 2.926, 5.5], [5.253, 8.86, 5.5], [5.253, 14.795, 5.5], [5.035, 5.474, 7.747], [5.035, 11.408, 7.747], [5.035, 17.343, 7.747], [1.74, 4.758, 9.297], [1.74, 10.692, 9.297], [1.74, 16.626, 9.297], [1.119, 1.79, 9.297], [1.119, 7.725, 9.297], [1.119, 13.659, 9.297], [2.864, 2.975, 9.822], [2.845, 8.906, 9.871], [2.831, 14.839, 9.86], [0.028, -0.031, 9.755], [0.028, 5.951, 9.749], [0.008, 11.862, 9.78], [3.99, 1.151, 10.234], [3.991, 7.122, 10.289], [3.964, 13.037, 10.297], [4.559, 4.208, 10.316], [4.542, 10.148, 10.488], [4.548, 16.051, 10.419], [3.093, 5.512, 11.9], [2.99, 11.483, 11.928], [3.093, 17.397, 11.934], [5.69, 2.639, 11.701], [5.644, 8.599, 11.948], [5.625, 14.551, 11.898], [2.146, 3.324, 11.813], [2.122, 9.299, 11.861], [2.072, 15.207, 11.835], [0.81, 0.246, 11.818], [0.796, 6.238, 11.809], [0.693, 12.164, 11.882], [4.629, 4.109, 13.256], [5.047, 9.947, 13.847], [4.624, 16.067, 13.479], [4.356, 1.231, 13.36], [4.276, 7.016, 13.524], [4.016, 12.854, 13.617], [5.95, 17.697, 13.779], [5.932, 5.706, 13.715], [5.887, 11.845, 13.886], [3.81, 2.775, 14.46], [1.655, 16.054, 15.618], [4.133, 11.247, 15.845], [1.33, 6.835, 15.773], [2.844, 4.656, 15.767], [0.124, 17.844, 16.196], [3.226, 13.551, 15.263], [-0.075, 9.092, 15.526], [1.653, 2.511, 15.78], [4.362, 15.851, 15.415], [1.721, 11.573, 15.899], [4.027, 6.957, 15.431], [-0.052, 4.408, 15.944], [3.043, 18.228, 15.629], [0.412, 13.822, 15.72], [2.633, 9.139, 15.675], [1.535, 4.138, 17.873], [4.232, 17.494, 17.876], [1.477, 13.062, 17.899], [4.384, 8.566, 17.674], [-0.044, 6.308, 17.803], [2.96, 1.905, 17.796], [0.07, 15.409, 17.695], [2.904, 10.684, 17.882], [4.226, 4.132, 17.884], [1.701, 17.499, 17.903], [4.401, 13.013, 17.697], [1.322, 8.504, 17.736], [2.937, 6.406, 17.76], [0.022, 1.978, 17.779], [3.009, 15.169, 17.62], [0.063, 10.796, 17.776], [4.352, 5.702, 19.876], [1.493, 19.054, 19.876], [4.352, 14.603, 19.876], [1.493, 10.152, 19.876], [0.063, 3.476, 19.876], [2.922, 16.828, 19.876], [0.063, 12.378, 19.876], [2.922, 7.927, 19.876], [1.493, 5.702, 19.876], [4.352, 19.054, 19.876], [1.493, 14.603, 19.876], [4.352, 10.152, 19.876], [2.922, 3.476, 19.876], [0.063, 16.828, 19.876], [2.922, 12.378, 19.876], [0.063, 7.927, 19.876], [4.352, 2.734, 22.022], [1.493, 16.086, 22.022], [4.352, 11.636, 22.022], [1.493, 7.185, 22.022], [2.922, 4.96, 22.022], [0.063, 18.312, 22.022], [2.922, 13.861, 22.022], [0.063, 9.41, 22.022], [1.493, 2.734, 22.022], [4.352, 16.086, 22.022], [1.493, 11.636, 22.022], [4.352, 7.185, 22.022], [0.063, 4.96, 22.022], [2.922, 18.312, 22.022], [0.063, 13.861, 22.022], [2.922, 9.41, 22.022]]}, "notes_on_the_results": {"warnings": ["The first layer has been pulled out of shape. For 1 of its 12 Cu, the nearest atom of the film's other layers is 3.55 Å away, against 2.61 Å as it was laid. Parting the film just behind that layer wasn't calculated.", "To fit the cell, the film is strained by over 7% in one direction, far more than a thick film would hold.", "The film wasn't laid on the reconstruction whose surface energy is given, but on a costlier one. On the lower one its height, its structure and any barrier could differ a good deal."], "why_null": "Values of work_of_adhesion_J_per_m2, work_to_part_J_per_m2, work_to_part_before_sides_relax_J_per_m2, work_to_part_by_PET_MAD_J_per_m2, given_back_as_sides_relax_J_per_m2 and contact_angle_degrees that aren't known to be sound are left out."}, "run_times": ["search of a film's placings with PET-MAD (124 atoms): 215 s on 16 vCPUs (AMD EPYC).", "r²SCAN+rVV10 relaxation of a slab, 6 runs (60 to 124 atoms): 134 to 2,072 s each on 16 vCPUs (AMD EPYC, Intel Xeon).", "r²SCAN+rVV10 levels of a slab (124 atoms): 259 s on 16 vCPUs (AMD EPYC)."]}